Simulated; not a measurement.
{"formula": "PdTeBr2", "space_group": "P-1", "property": "electric field gradients and quadrupole couplings", "method": {"name": "r²SCAN+rVV10", "program": "dft", "known_error": "In our tests on 74 crystals, 83 quadrupole couplings of various elements lay typically 10% from the measured ones, and within 25% four times in five, though small ones can be far off."}, "notes": ["The gradients are for atoms at rest. Vzz is the tensor's principal value of largest size. A coupling is the size of eQVzz/h, for the isotope's tabulated quadrupole moment Q (Stone, IAEA, INDC(NDS)-0833, 2021). A site's number counts its element's sites in the structure's order.", "Spin–orbit coupling is left out, which can move the gradients at and beside Te. In our tests it moved some heavy elements' by next to nothing, and Bi's in Bi₂Se₃ by over half."], "caution": "The crystal's structure or ground state is in some doubt; see the notes after the results.", "structure": {"cell": {"a": 4.04, "b": 6.824, "c": 8.331, "alpha": 70.05, "beta": 84.22, "gamma": 85.53}, "sites": [["Pd", "2i", 0.2347, 0.2565, 0.4897], ["Te", "2i", 0.3161, 0.991, 0.3297], ["Br", "2i", 0.1841, 0.4739, 0.6916], ["Br", "2i", 0.2949, 0.7908, 0.9338]], "relaxed_in": "r²SCAN+rVV10", "starting_structure": "a calculated one, made by putting other elements into a structure from the Materials Project or the Crystallography Open Database and relaxing it with the learned potential PET-OMat"}, "values": {"sites": {"Pd": {"Vzz_1e21_V_per_m2": null}, "Te": {"Vzz_1e21_V_per_m2": 51.4, "asymmetry": 0.38}, "Br1": {"Vzz_1e21_V_per_m2": -16.9, "asymmetry": 0.69, "Vzz_axis": "at 85° to its shortest bond (to Pd)", "isotope": "79Br", "quadrupole_coupling_size_MHz": 126, "highest_NQR_line_MHz": 67.8}, "Br2": {"Vzz_1e21_V_per_m2": 48.3, "asymmetry": 0.21, "Vzz_axis": "towards a neighbouring Te", "isotope": "79Br", "quadrupole_coupling_size_MHz": 360, "highest_NQR_line_MHz": 182}}}, "ground_state": {"method": "r²SCAN+rVV10", "program": "dft", "energy_above_hull_meV_per_atom": 0, "magnetic_order": "none"}, "notes_on_the_results": {"notes": ["In 10²¹ V/m², Vzz comes out as +1.92 (asymmetry 0.45) at Pd. That isn't given as a value, since it's what is left of large parts that cancel, on which our codes have disagreed.", "By Löwdin's projections, Br1's p orbital along the axis of Vzz holds 1.89 electrons, and the two across it 1.74 each on average; Br2's p orbital along the axis of Vzz holds 1.45 electrons, and the two across it 1.91 each on average. These counts move charge from anions to cations, so they compare only between sites with like neighbours, and to about 0.03 electron. In our tests such counts followed large changes of a gradient, but not always those of about 10%.", "The remaining notes are on the crystal's structure and ground state.", "Learned potentials relaxed some other structures of this formula and put them higher, and DFT didn't calculate them, so one may still be lower.", "In our tests on compounds of Rh, Ir, Pd, Pt or Au with oxygen or a halogen, so narrow a gap in r²SCAN+rVV10 was typically 45 to 65% narrower than HSE06's, which may itself be too wide."]}, "run_times": {"this_property": ["r²SCAN+rVV10 single point with electric field gradients (8 atoms, 192 k-points): 9 s on 16 vCPUs (Intel Xeon).", "r²SCAN+rVV10 single point (8 atoms, 192 k-points): 18 s on 16 vCPUs (Intel Xeon).", "Together these used 7.2 vCPU-minutes."]}}